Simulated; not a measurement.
{"formula": "Sc6Rh2Pd", "space_group": "Fmmm", "property": "plasma frequency and Fermi velocity", "method": {"name": "r²SCAN", "program": "The DFT code and BoltzTraP2 26.3.1", "known_error": "In our tests on 28 metals, its plasma frequencies missed the measured ones by 13% in the median and were mostly too high, most of all in the magnets Fe and FeSn, at 1.7 and 2.6 times the measured."}, "notes": ["BoltzTraP2 interpolated the bands from 561 irreducible k-points. The sums over the Fermi surface are at 300 K, without spin–orbit coupling. The plasma frequency is Drude's, unscreened. All electrons are taken to have one mean free path λ, which isn't calculated. Correlations that make electrons heavier are left out.", "These are the figures of the magnetic order that is given, and can change much with that order.", "The remaining notes are on the crystal's structure and ground state.", "r²SCAN can give a metal moments that are too large, or that the real one lacks, and can choose the wrong order."], "values": {"plasma_frequency_eV": 3.53, "rms_fermi_velocity_1e5_m_per_s": 4.23, "resistivity_times_mean_free_path_1e-16_ohm_m2": 18.6, "lowest_plasma_frequency_eV": 2.73, "highest_plasma_frequency_eV": 3.93, "resistivity_times_mean_free_path_along_best_axis_1e-16_ohm_m2": 16.1, "resistivity_times_mean_free_path_along_worst_axis_1e-16_ohm_m2": 24.7, "spin_polarisation_of_current_percent": -12}, "structure": {"cell": {"a": 4.659, "b": 10.826, "c": 13.971}, "sites": [["Sc", "8h", 0, 0.3545, 0], ["Sc", "16m", 0, 0.1442, 0.1691], ["Rh", "8i", 0, 0, 0.3341], ["Pd", "4a", 0, 0, 0]], "relaxed_in": "r²SCAN", "starting_structure": "a calculated one from the Alexandria database"}, "ground_state": {"method": "r²SCAN", "program": "dft", "energy_above_hull_meV_per_atom": 72, "magnetic_order": "ferromagnetic"}, "notes_on_the_results": {"notes": ["The plasma frequency is 3.93 eV along a, 3.81 along c and 2.73 along b, with a root mean square of 3.53.", "The resistivity times λ is 16.1 × 10⁻¹⁶ Ω m² along a, 16.9 along c and 24.7 along b, with a harmonic mean of 18.6.", "The mean plasma frequency is 2.34 eV for the majority spin and 2.65 eV for the minority spin, which add in squares. In these sums the two spins have 0.33 and 0.19 states per eV and atom, with root-mean-square velocities of 3.52 and 5.24 × 10⁵ m/s. With one relaxation time, the current's spin polarisation is 12%, in favour of the minority spin."]}, "run_times": {"this_property": ["r²SCAN single point with band energies, 5 runs (9 atoms, 648 k-points, spin-polarised): from 17 s (bands at 233 k-points) to 53 s (bands at 320 k-points) on 16 vCPUs (AMD EPYC), summing to 2.5 min.", "BoltzTraP2, band interpolation and Boltzmann transport, 3 runs (9 atoms, 13 bands): from 5 s (90 irreducible k-points) to 6 s (561 irreducible k-points) on 4 vCPUs (Intel Xeon), summing to 16 s.", "Together these used 41 vCPU-minutes."]}}